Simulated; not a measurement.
{"formula": "MnGaB", "space_group": "Cmmm", "property": "Bader charges", "method": {"name": "r²SCAN, with Bader's analysis of the density", "program": "our DFT code", "known_error": "In our tests on over 100 crystals, our DFT code's and VASP's mean charges of an element differed by 0.01 e in the median, and by about 0.3 e at most, in perchlorates, where our DFT code's match a calculation with all the electrons."}, "notes": ["A Bader charge is not an oxidation state: in a salt it's usually smaller, and in an alloy it also counts how the atoms share the space.", "Our own script averages the atoms' charges, and gives any maximum of the density on a bond between two like atoms of a non-metal or metalloid to those atoms.", "Electrons between the atoms, as in an electride, count as an atom's unless the density has a maximum there.", "The remaining notes are on the crystal's structure and ground state.", "r²SCAN can give a metal moments that are too large, or that the real one lacks, and can choose the wrong order."], "caution": "The crystal's structure or ground state is in some doubt; see the notes after the results.", "values": {"mean_charges_e": {"Mn": 0.62, "Ga": 0.04, "B": -0.66}, "mean_basin_volumes_Å3": {"Mn": 9.9, "Ga": 17.3, "B": 7.8}}, "structure": {"cell": {"a": 2.922, "b": 16.397, "c": 2.922}, "sites": [["Mn", "4i", 0, 0.1788, 0], ["Ga", "4j", 0, 0.4239, 0.5], ["B", "4j", 0, 0.2781, 0.5]], "relaxed_in": "r²SCAN", "starting_structure": "a calculated one from the Alexandria database"}, "ground_state": {"method": "r²SCAN", "program": "our DFT code", "energy_above_hull_meV_per_atom": 86, "magnetic_order": "antiferromagnetic"}, "notes_on_the_results": {"notes": ["The remaining notes are on the crystal's structure and ground state.", "Against the structure on which the magnetic orders were first compared, the lowest one's relaxation strains the crystal by up to 2.1%."]}, "run_times": {"this_property": ["Our DFT code, r²SCAN single point with Bader charges (12 atoms, 576 k-points, spin-polarised): 39 s on 16 vCPUs (AMD EPYC)."]}}